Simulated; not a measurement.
{"material": "amorphous Si₅₈Al₂₄Zr₁₈ oxynitride with 43% N", "family": "silicate glasses and oxynitrides", "design": {"base": "Si", "second": "Zr", "second_percent": 18, "third": "Al", "third_percent": 24, "fourth": null, "fourth_percent": 0, "nitrogen": 43}, "nominal_atomic_percent": {"Al": 9.42, "N": 26.12, "O": 34.62, "Si": 22.77, "Zr": 7.07}, "method": "One cell of this glass, which learned potentials quenched from the melt and DFT then relaxed. One cell's values scatter about the glass's. Springs kept the hot anions from pairing. So fast a quench leaves more disorder than a real glass has, and the composition may really crystallise or unmix. VASP then calculated the cells in r²SCAN+rVV10 at one k-point, without spin. A cell counts as relaxed if no force is over 0.15 eV/Å. A learned potential proposes how the ions follow a strain or a field, and directions in which it slides are pinned. That can leave one cell's modulus a fifth too high. The moduli are Voigt's averages, an upper bound. Neighbours are counted within 1.32 times the cation's usual distance to its three nearest anions, and their means are over the cations. The mean bond length averages each kind of bond's median. The formation energy is from the elements' crystals and molecules, whose runs had their own cutoff and k-meshes, with no correction. The electrons' responses are plain r²SCAN's. The spectrum is of independent electrons on a finer mesh, with the empty bands raised by HSE06's shift. Tauc's line is fitted where α is 30,000 to 200,000 per cm, and no gap is given where it ends well below the cells' lowest transitions. The index is at 633 nm, from ε∞ in a finite field, with that spectrum's dispersion.", "check_against_measurements": {"summary": "Against measurements on dense films and bulk glasses of oxides and oxynitrides, this method's mean error, and its root-mean-square error in a change, were: density 1% low and 5% (45 cases); Young's modulus 18% low and 21% (29 cases); index 1% high and 3% (34 cases); dielectric constant κ 3% low and 37% (76 cases); Tauc gap 13% low and 23% (31 cases, and 1 with no value). Over amorphous materials of all sorts, they were 1% high and 2% for 50 bond lengths, and 1% high and 13% for 53 coordination numbers. No formation energy or thermal conductivity was compared.", "properties": {"density": {"bar": "met", "least_change_taken_as_resolved": "12%"}, "Young's modulus": {"bar": "missed, with an error in a change of 21% (23% among films), against a bar of 11% and 64% for predicting no change", "least_change_taken_as_resolved": "26%"}, "refractive index": {"bar": "missed, with an error in a change of 4.1% among films, against a bar of 3.5% and 19% for predicting no change", "least_change_taken_as_resolved": "7%"}, "dielectric constant κ": {"bar": "missed, with an error in a change of 37% (45% among films), against a bar of 15% and 90% for predicting no change", "least_change_taken_as_resolved": "57%"}, "Tauc gap": {"bar": "missed, with an error in a change of 23%, against a bar of 9% and 39% for predicting no change", "least_change_taken_as_resolved": "26%"}, "mean bond length": {"bar": "missed, with an error in a change of 2.7% among films, against a bar of 2% and 22% for predicting no change", "least_change_taken_as_resolved": "4%"}, "mean coordination number": {"bar": "missed, with an error in a change of 13% (15% among films), against a bar of 10% and 69% for predicting no change", "least_change_taken_as_resolved": "17%"}}}, "atoms_in_the_cell": {"Al": 9, "N": 25, "O": 34, "Si": 22, "Zr": 7}, "density_g_per_cm3": 3.463, "youngs_modulus_gpa": 163.496, "mean_coordination": 4.447, "mean_bond_length_angstrom": 1.851, "formation_energy_ev_per_atom": -2.267, "static_dielectric_constant": 9.826, "refractive_index": 1.934, "tauc_gap_ev": 4.074, "bulk_modulus_gpa": 113.207, "shear_modulus_gpa": 64.916, "electronic_dielectric_constant": 3.626, "hse06_gap_between_levels_at_gamma_ev": 4.48, "failures": [], "structure_from_the_learned_potential": {"cubic_cell_side_angstrom": 10.501, "positions_angstrom": {"Al": [[6.918, 8.38, 1.019], [5.078, 1.183, 8.617], [0.044, 4.083, 1.253], [9.362, 9.651, 5.607], [8.139, 2.069, 5.504], [4.769, 9.852, 3.269], [4.178, 1.711, 1.293], [3.552, 7.29, 0.878], [2.929, 5.092, 5.54]], "N": [[3.855, 6.096, 2.325], [0.016, 8.581, 6.644], [5.101, 9.381, 4.999], [0.913, 10.158, 2.153], [3.272, 1.104, 8.186], [7.926, 3.296, 4.18], [7.645, 8.993, 5.874], [10.02, 7.874, 9.404], [8.701, 4.04, 1.577], [9.613, 1.057, 5.903], [4.591, 1.65, 5.839], [6.149, 0.102, 7.501], [7.883, 4.603, 9.405], [5.316, 1.493, 10.385], [5.557, 3.202, 8.176], [8.12, 6.821, 0.574], [4.094, 3.582, 1.713], [1.363, 6.04, 5.537], [6.712, 9.321, 2.887], [6.802, 1.773, 2.084], [6.851, 0.973, 4.686], [0.024, 5.55, 0.085], [2.578, 3.518, 9.506], [7.032, 7.876, 8.466], [9.036, 1.205, 2.633]], "O": [[8.722, 9.875, 8.067], [10.287, 7.769, 1.858], [0.502, 2.266, 1.08], [1.739, 1.28, 5.893], [0.172, 2.686, 8.734], [3.21, 3.51, 6.656], [8.044, 1.676, 9.917], [2.671, 8.362, 6.214], [5.325, 5.79, 8.89], [7.968, 2.761, 7.189], [0.766, 1.976, 3.684], [1.121, 8.285, 4.125], [6.078, 4.621, 3.267], [10.231, 5.357, 7.584], [4.385, 8.129, 8.203], [5.32, 7.781, 0.221], [2.787, 0.702, 0.695], [4.111, 6.137, 6.279], [3.284, 4.131, 4.115], [0.408, 0.041, 8.799], [9.231, 5.685, 5.132], [2.274, 8.443, 0.363], [5.711, 3.946, 5.545], [2.239, 6.621, 8.049], [7.37, 5.258, 7.037], [4.397, 1.058, 2.946], [7.187, 9.994, 0.414], [6.129, 5.007, 0.794], [9.36, 9.398, 3.84], [0.292, 3.54, 5.728], [1.338, 4.574, 2.316], [6.61, 6.998, 4.264], [3.151, 5.867, 10.335], [3.633, 9.108, 2.21]], "Si": [[3.049, 1.671, 6.657], [0.417, 1.978, 5.269], [8.214, 2.776, 2.575], [4.857, 3.224, 6.658], [5.536, 7.369, 9.058], [7.797, 5.08, 0.535], [5.693, 0.244, 5.837], [1.245, 7.786, 5.682], [0.22, 1.226, 2.341], [5.123, 5.013, 2.072], [7.551, 0.384, 3.091], [7.138, 3.965, 8.044], [6.595, 8.566, 4.591], [2.881, 4.628, 2.601], [3.426, 7.307, 7.185], [0.131, 8.86, 2.998], [0.003, 5.148, 5.956], [2.365, 9.72, 1.335], [9.877, 7.11, 0.435], [6.876, 1.091, 0.394], [10.267, 9.092, 8.285], [7.245, 9.263, 7.525]], "Zr": [[9.239, 1.462, 8.342], [8.622, 6.381, 8.545], [1.748, 1.676, 9.535], [4.394, 4.282, 9.893], [1.417, 5.224, 9.125], [7.316, 5.27, 4.942], [5.534, 2.646, 3.826]]}}, "structure_relaxed_by_dft": {"cubic_cell_side_angstrom": 10.469, "positions_angstrom": {"Al": [[6.902, 8.366, 1.022], [5.062, 1.178, 8.589], [0.041, 4.072, 1.25], [9.329, 9.608, 5.598], [8.101, 2.069, 5.485], [4.725, 9.797, 3.263], [4.159, 1.706, 1.297], [3.541, 7.28, 0.899], [2.938, 5.066, 5.538]], "N": [[3.834, 6.08, 2.342], [0.037, 8.547, 6.615], [5.079, 9.338, 4.987], [0.898, 10.125, 2.131], [3.262, 1.098, 8.166], [7.919, 3.302, 4.173], [7.616, 8.934, 5.856], [9.998, 7.843, 9.378], [8.671, 4.036, 1.576], [9.572, 1.044, 5.88], [4.57, 1.64, 5.818], [6.144, 0.105, 7.478], [7.867, 4.592, 9.38], [5.289, 1.523, 10.354], [5.546, 3.177, 8.157], [8.093, 6.815, 0.588], [4.083, 3.572, 1.717], [1.382, 6.018, 5.506], [6.677, 9.293, 2.876], [6.755, 1.783, 2.086], [6.819, 0.97, 4.67], [0.007, 5.525, 0.081], [2.573, 3.514, 9.485], [7.026, 7.848, 8.465], [8.991, 1.194, 2.603]], "O": [[8.716, 9.83, 8.015], [10.269, 7.727, 1.866], [0.498, 2.262, 1.065], [1.728, 1.261, 5.863], [0.17, 2.659, 8.685], [3.19, 3.495, 6.638], [8.012, 1.692, 9.885], [2.695, 8.353, 6.167], [5.299, 5.768, 8.855], [7.942, 2.751, 7.166], [0.751, 1.971, 3.667], [1.145, 8.266, 4.101], [6.069, 4.591, 3.249], [10.22, 5.352, 7.559], [4.392, 8.13, 8.18], [5.308, 7.752, 0.235], [2.785, 0.696, 0.689], [4.117, 6.118, 6.276], [3.285, 4.086, 4.117], [0.425, 0.031, 8.78], [9.213, 5.692, 5.113], [2.26, 8.413, 0.329], [5.694, 3.929, 5.532], [2.228, 6.662, 8.028], [7.352, 5.245, 7.013], [4.359, 1.037, 2.943], [7.151, 9.98, 0.406], [6.107, 5.01, 0.787], [9.33, 9.369, 3.832], [0.286, 3.528, 5.713], [1.329, 4.554, 2.317], [6.575, 6.965, 4.202], [3.146, 5.856, 10.316], [3.606, 9.045, 2.187]], "Si": [[3.032, 1.649, 6.635], [0.404, 1.969, 5.253], [8.175, 2.776, 2.57], [4.839, 3.208, 6.646], [5.525, 7.347, 9.042], [7.779, 5.077, 0.539], [5.67, 0.234, 5.815], [1.266, 7.761, 5.655], [0.205, 1.221, 2.324], [5.109, 5.015, 2.07], [7.505, 0.388, 3.08], [7.117, 3.953, 8.023], [6.565, 8.521, 4.573], [2.872, 4.612, 2.608], [3.433, 7.308, 7.162], [0.133, 8.831, 2.991], [0.017, 5.14, 5.933], [2.345, 9.684, 1.31], [9.849, 7.086, 0.439], [6.845, 1.112, 0.4], [10.264, 9.052, 8.258], [7.221, 9.222, 7.505]], "Zr": [[9.2, 1.442, 8.305], [8.614, 6.355, 8.515], [1.736, 1.673, 9.509], [4.399, 4.257, 9.865], [1.447, 5.249, 9.117], [7.302, 5.25, 4.92], [5.476, 2.643, 3.815]]}}, "run_times": ["melt and quench on the learned potential PET-MAD-S 1.6 (with VASP's single points, to correct its pressure), 6 runs (97 to 102 atoms): 12,302 to 13,001 s each on 4 vCPUs (AMD EPYC).", "r²SCAN+rVV10 relaxation in VASP, 6 runs (97 to 102 atoms): 250 to 347 s each on 16 vCPUs (AMD EPYC, Intel Xeon).", "r²SCAN response to a field in VASP, 4 runs (97 to 102 atoms): 670 to 1,845 s each on 16 vCPUs (AMD EPYC, Intel Xeon).", "r²SCAN+rVV10 force constants in VASP, 4 runs (97 to 102 atoms): 378 to 733 s each on 16 vCPUs (AMD EPYC).", "r²SCAN+rVV10 elastic constants in VASP, 6 runs (97 to 102 atoms): 517 to 846 s each on 16 vCPUs (AMD EPYC, Intel Xeon).", "HSE06 levels in VASP, 4 runs (97 to 102 atoms): 104 to 169 s each on 16 vCPUs (AMD EPYC, Intel Xeon).", "r²SCAN optical spectrum in VASP, 4 runs (97 to 102 atoms): 425 to 756 s each on 16 vCPUs (AMD EPYC, Intel Xeon)."]}